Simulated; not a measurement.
{"formula": "TaC", "space_group": "Fm-3m", "property": "relaxed structure and ground state", "method": {"name": "PBE", "program": "dft", "in_general": "The crystal is relaxed with density functional theory in a plane-wave PAW code, using PBE, a GGA functional, with spin. DFT starts from a learned potential's guess (PET-MAD or PET-OMat) where that lies near the starting structure, and from the starting structure too where the guess goes far. A few collinear magnetic orders are tried wherever a moment survives, and the relaxation keeps the starting symmetry unless such an order lowers it. All this is at 0 K, for perfectly ordered crystals, without zero-point energy, spin–orbit coupling, a Hubbard U or long-range dispersion forces."}, "structure": {"cell": {"a": 4.475}, "sites": [["Ta", "4a", 0, 0, 0], ["C", "4b", 0.5, 0.5, 0.5]], "relaxed_in": "PBE", "starting_structure": "a measured one from the Crystallography Open Database", "before_relaxation": {"space_group": "Fm-3m", "cell": {"a": 4.454}, "sites": [["Ta", "4a", 0, 0, 0], ["C", "4b", 0.5, 0.5, 0.5]]}}, "values": {"volume_Å3_per_atom": 11.21, "density_g_per_cm3": 14.3, "formation_energy_eV_per_atom": -0.594, "band_gap_eV": 0.0, "magnetic_order": "none"}, "measured": ["Measured at an unlisted temperature: a = 4.454 Å (Wyckoff, Crystal Structures, volume 1, 1963; COD 9008731). The relaxed volume is 1.4% larger."], "notes_on_the_results": {"notes": ["Relaxed TaC: space group Fm-3m, 2 atoms in the primitive cell, 11.21 Å³ per atom, 14.30 g/cm³", "Neighbours: Ta has 6 C at 2.24 Å and 12 Ta at 3.16 Å [TaC₆ octahedron]. C has 6 Ta at 2.24 Å.", "Formation energy: −0.594 eV per atom, from bcc Ta (space group Im-3m) and graphite (space group P6_3/mmc).", "Magnetism: no moments. No lower state came from starting with parallel spins.", "Band gap (PBE): none, so it is a metal. The density of states at the Fermi level, averaged over about 0.1 eV, is 0.32 per eV per atom."]}, "run_times": {"this_calculation": ["PBE single point, 4 runs (2 atoms): from 1 s (7×7×7 k-mesh, spin-polarised) to 2 s (13×13×13 k-mesh, spin-polarised, light settings) on 4 vCPUs, summing to 5 s.", "PBE relaxation, 2 runs (2 atoms, 4 steps): 2 s (16×16×16 k-mesh) and 4 s (21×21×21 k-mesh) on 4 vCPUs (AMD EPYC).", "PBE single point with band energies (2 atoms, 2,000 k-points, bands at 298 k-points): 1 s on 4 vCPUs (AMD EPYC).", "Together these used 48 vCPU-seconds."]}}